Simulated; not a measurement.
{"formula": "MnInTiS3", "space_group": "Cmcm", "property": "Bader charges", "method": {"name": "r²SCAN, with Bader's analysis of the density", "program": "our DFT code", "known_error": "In our tests on over 100 crystals, our DFT code's and VASP's mean charges of an element differed by 0.01 e in the median, and by about 0.3 e at most, in perchlorates, where our DFT code's match a calculation with all the electrons."}, "notes": ["Sites are numbered by element in the order of the structure's list, and are given only where an element's atoms differ by 0.05 e or more.", "A Bader charge is not an oxidation state: in a salt it's usually smaller, and in an alloy it also counts how the atoms share the space.", "Our own script averages the atoms' charges, and gives any maximum of the density on a bond between two like atoms of a non-metal or metalloid to those atoms.", "Electrons between the atoms, as in an electride, count as an atom's unless the density has a maximum there.", "The remaining notes are on the crystal's structure and ground state.", "Without a U, r²SCAN can turn an insulating sulfide or selenide with moments into a metal, as r²SCAN did GaV₄S₈ in our tests, though most such metals had no gap in HSE06 either.", "r²SCAN can give a metal moments that are too large, or that the real one lacks, and can choose the wrong order."], "values": {"mean_charges_e": {"Mn": 1.04, "In": 0.7, "Ti": 1.72, "S": -1.16}, "charges_of_unlike_sites_e": {"S1": -1.21, "S2": -1.13}, "mean_basin_volumes_Å3": {"Mn": 11.9, "In": 23.4, "Ti": 9.6, "S": 23.9}}, "structure": {"cell": {"a": 3.571, "b": 13.291, "c": 9.84}, "sites": [["Mn", "4c", 0, 0.4142, 0.25], ["In", "4c", 0, 0.7196, 0.25], ["Ti", "4a", 0, 0, 0], ["S", "4c", 0, 0.0399, 0.25], ["S", "8f", 0, 0.3713, 0.0209]], "relaxed_in": "r²SCAN", "starting_structure": "a calculated one from the Open Quantum Materials Database"}, "ground_state": {"method": "r²SCAN", "program": "our DFT code", "energy_above_hull_meV_per_atom": 97, "magnetic_order": "antiferromagnetic"}, "run_times": {"this_property": ["Our DFT code, r²SCAN single point with Bader charges (24 atoms, 192 k-points, spin-polarised): 91 s on 16 vCPUs (AMD EPYC)."]}}